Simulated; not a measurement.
{"material": "Ru₂Si on AlN(000-1)", "family": "contacts to nitride semiconductors", "design": {"semiconductor": "AlN", "face": "(000-1)", "contact": "Ru2Si"}, "name": "Ru₂Si on AlN(000-1)", "semiconductor": "AlN", "semiconductor_face": "(000-1)", "contact": "Ru2Si", "contact_structure": "Co₂Si type", "contact_space_group": "Pnma", "spin": "none, so any magnetic order is left out", "terminating_element": null, "segregated_element": null, "method": "Periodic cells of alternating semiconductor and contact, each with two interfaces and its own orientation of the contact, which takes the strain. The learned potential PET-MAD chose each cell's endings and arrangement. Our DFT code then relaxed all but the semiconductor's middle in r²SCAN (PAW, 480 eV). A barrier joins r²SCAN's Fermi level to the bulk's HSE06 band edges through the electrostatic potential in that middle, with spin–orbit coupling in the valence edge. It is the named face's, and the interface energy is the mean of that face's and the opposite one's. The interface energy is against the bulk semiconductor and the strained contact, whose strain energy is the learned potential's, at the chemical potentials given, which are in the middle of any range that is left free, and against the pure element for any added atoms. That with no reservoir has each cell at the potentials that favour it least, of those that the two crystals allow. A relaxation has settled once its forces are under 0.12 eV/Å and the next step promises under 0.03 eV, or once they are under 0.35 eV/Å and two steps have gained under 0.03 eV.", "check_against_measurements": {"summary": "This method failed its comparison with measurements on such contacts. Against published electron barriers of 13 contacts on GaN and AlN, it was 1.16 eV off (root mean square), though studies of n-type and p-type layers differ by more than that among themselves. Within one study, the difference between two contacts was 1.00 eV off, which is worse than the 0.42 eV of predicting none. AlGaN₂, BN, most compounds and interface energies are unchecked. That comparison came before the search was made to favour stoichiometric faces, and a rerun of most of its cases was still worse than predicting none. The calculated gaps of GaN and AlN are 3.15 and 5.61 eV, against a measured 3.43 (Liu et al., MRS Proceedings) and 6.02 (Physical Review B 82, 075208, 2010). So these values are this method's, and aren't known to be a real contact's.", "properties": {}}, "notes": ["on this polar face the barrier is rough, as the potential's slope in the semiconductor's middle is followed in a straight line to the face", "every interface is clean and at 0 K; the search lets the outer 3 to 4 Å of each crystal mix, which for a reactive metal can take up most or all of the contact, as that may be only 11 Å thick", "the search is short and can miss the lowest arrangement, and the barriers have no image lowering or band bending", "the k-mesh is shifted to leave out the zone's centre, so states at a band's very edge aren't sampled; a negative barrier means that the Fermi level lies in the band, and its size is rough", "VASP supplied the band edges' small steps from the k-mesh to the true extrema, and the spin–orbit shift", "in choosing the cells, any more or less N than a stoichiometric face has was priced at whichever end of the semiconductor's range of chemical potentials favours it least", "the search could add or remove outer atoms, so the element that meets the contact needn't be the one that usually ends this face"], "electron_barrier_eV": 2.46, "hole_barrier_eV": 3.15, "hse06_band_gap_eV": 5.61, "interface_energy_J_per_m2": 2.29, "interface_energy_with_no_reservoir_J_per_m2": 2.75, "values_are": "means over the cells", "cells_without_a_result": 0, "barrier_standard_error_eV": 0.29, "barrier_standard_error_is": "from these cells' scatter", "chemical_potentials_against_the_elements_eV": {"Al": -1.63, "N": -1.63, "Ru": -0.3, "Si": -0.6}, "cells": [{"contact_face": "(100)", "contact_strains_percent": [2.6, -3.8], "area_angstrom2": 58.5, "formula": "Al63N63Ru41Si26", "electron_barrier_eV": 2.17, "hole_barrier_eV": 3.44, "interface_energy_J_per_m2": 2.14, "rough_electron_barrier_at_the_opposite_face_eV": 2.55, "k_mesh": [4, 4, 1], "largest_force_eV_per_angstrom": 0.125, "relaxation_settled": true, "thickest_mixed_layer_angstrom": 0.0, "contact_atoms": 67, "contact_atoms_over_3.6_angstrom_from_the_semiconductors": 48, "structure_from_the_learned_potential": {"lattice_angstrom": [[6.212, 5.38, 0.0], [-7.765, 2.69, 0.0], [1.791, -2.802, 38.006]], "species": ["Si", "Ru", "Si", "Ru", "Ru", "Ru", "Ru", "Ru", "Ru", "Ru", "Si", "Si", "Si", "Si", "Si", "Ru", "Al", "Al", "Al", "Al", "Al", "Al", "Al", "N", "N", "N", "N", "N", "N", "N", "Al", "Al", "Al", "Al", "Al", "Al", "Al", "N", "N", "N", "N", "N", "N", "N", "Al", "Al", "Al", "Al", "Al", "Al", "Al", "N", "N", "N", "N", "N", "N", "N", "Al", "Al", "Al", "Al", "Al", "Al", "Al", "N", "N", "N", "N", "N", "N", "N", "Al", "Al", "Al", "Al", "Al", "Al", "Al", "N", "N", "N", "N", "N", "N", "N", "Al", "Al", "Al", "Al", "Al", "Al", "Al", "N", "N", "N", "N", "N", "N", "N", "Al", "Al", "Al", "Al", "Al", "Al", "Al", "N", "N", "N", "N", "N", "N", "N", "Al", "Al", "Al", "Al", "Al", "Al", "Al", "N", "N", "N", "N", "N", "N", "N", "Al", "Al", "Al", "Al", "Al", "Al", "Al", "N", "N", "N", "N", "N", "N", "N", "Si", "Si", "Si", "Si", "Si", "Ru", "Ru", "Ru", "Ru", "Ru", "Ru", "Ru", "Ru", "Si", "Si", "Si", "Si", "Ru", "Ru", "Ru", "Ru", "Ru", "Ru", "Ru", "Ru", "Si", "Si", "Si", "Si", "Ru", "Ru", "Ru", "Ru", "Ru", "Ru", "Ru", "Ru", "Si", "Si", "Si", "Si", "Ru", "Ru", "Ru", "Ru", "Ru", "Ru", "Ru", "Ru", "Si", "Si"], "cartesian_positions_angstrom": [[-3.214, 6.312, -15.13], [2.99, 5.454, -14.958], [-6.306, 3.632, -14.885], [-0.141, 2.735, -14.817], [-4.83, 1.937, -14.027], [-1.816, 4.828, -13.907], [2.529, 2.968, -13.8], [5.505, 5.444, -13.732], [-2.224, 2.188, -12.939], [0.775, 4.754, -12.9], [-3.945, 3.83, -12.901], [-0.561, 6.705, -12.809], [2.987, 5.478, -12.663], [-3.219, 6.216, -12.502], [0.06, 2.523, -12.509], [-6.164, 3.499, -12.041], [0.039, 5.362, -10.353], [-1.586, 2.66, -10.345], [1.534, 2.741, -10.275], [-1.567, 8.036, -10.26], [-4.604, 2.691, -10.242], [-3.112, 5.412, -10.135], [3.094, 5.384, -10.136], [-6.209, 3.601, -9.724], [-0.036, 3.583, -9.68], [-1.507, 6.262, -9.663], [-1.536, 0.876, -9.664], [1.548, 6.3, -9.654], [-3.087, 3.597, -9.658], [3.062, 3.588, -9.621], [-6.211, 3.591, -7.757], [-0.015, 3.586, -7.76], [-1.529, 6.271, -7.741], [1.542, 6.282, -7.734], [-1.542, 0.899, -7.74], [-3.094, 3.582, -7.734], [3.088, 3.585, -7.709], [-7.751, 2.688, -7.187], [-4.663, 2.701, -7.186], [-3.101, 5.384, -7.188], [1.536, 2.681, -7.18], [3.106, 5.388, -7.18], [-1.552, 2.684, -7.167], [0.007, 5.37, -7.165], [-4.66, 2.694, -5.263], [-3.103, 5.381, -5.265], [-1.551, 2.689, -5.259], [0.003, 5.376, -5.258], [0.005, -0.001, -5.264], [1.546, 2.686, -5.261], [3.107, 5.384, -5.262], [-6.212, 3.585, -4.686], [3.103, 3.586, -4.696], [-3.106, 3.587, -4.69], [-1.552, 6.275, -4.689], [-1.55, 0.894, -4.688], [-0.001, 3.585, -4.681], [1.554, 6.279, -4.689], [-6.212, 3.586, -2.781], [3.106, 3.586, -2.781], [-3.106, 3.586, -2.781], [-1.553, 6.276, -2.781], [-1.553, 0.897, -2.781], [0.0, 3.586, -2.781], [1.553, 6.276, -2.781], [-4.659, 2.69, -2.193], [-3.106, 5.38, -2.193], [-1.553, 2.69, -2.193], [0.0, 5.38, -2.193], [0.0, 0.0, -2.193], [1.553, 2.69, -2.193], [3.106, 5.38, -2.193], [-4.659, 2.69, -0.294], [-3.106, 5.38, -0.294], [-1.553, 2.69, -0.294], [0.0, 5.38, -0.294], [0.0, 0.0, -0.294], [1.553, 2.69, -0.294], [3.106, 5.38, -0.294], [-6.212, 3.586, 0.294], [3.106, 3.586, 0.294], [-3.106, 3.586, 0.294], [-1.553, 6.276, 0.294], [-1.553, 0.897, 0.294], [0.0, 3.586, 0.294], [1.553, 6.276, 0.294], [-6.212, 3.586, 2.193], [3.106, 3.586, 2.193], [-3.106, 3.586, 2.193], [-1.553, 6.276, 2.193], [-1.553, 0.897, 2.193], [0.0, 3.586, 2.193], [1.553, 6.276, 2.193], [-4.659, 2.69, 2.781], [-3.106, 5.38, 2.781], [-1.553, 2.69, 2.781], [0.0, 5.38, 2.781], [0.0, 0.0, 2.781], [1.553, 2.69, 2.781], [3.106, 5.38, 2.781], [-4.656, 2.692, 4.673], [-3.107, 5.379, 4.676], [-1.554, 2.689, 4.668], [0.002, 5.379, 4.676], [0.004, 0.004, 4.674], [1.553, 2.687, 4.667], [3.105, 5.378, 4.669], [-6.206, 3.59, 5.292], [3.098, 3.586, 5.284], [-3.102, 3.583, 5.285], [-1.553, 6.28, 5.275], [-1.557, 0.896, 5.277], [0.0, 3.578, 5.282], [1.557, 6.278, 5.283], [-1.56, 6.288, 7.156], [-1.558, 0.9, 7.154], [0.002, 3.566, 7.162], [1.563, 6.288, 7.166], [3.094, 3.579, 7.167], [-3.108, 3.579, 7.174], [-6.2, 3.595, 7.185], [0.006, 5.367, 7.737], [-3.112, 5.382, 7.748], [-0.008, 0.024, 7.762], [-1.548, 2.678, 7.808], [3.112, 5.37, 7.797], [-4.653, 2.689, 7.811], [1.546, 2.697, 7.845], [0.014, 5.365, 9.576], [-3.1, 5.322, 9.622], [0.033, 0.069, 9.632], [3.11, 5.333, 9.664], [-1.608, 2.704, 9.697], [1.53, 2.643, 9.757], [-4.636, 2.75, 9.738], [-1.541, 6.311, 10.07], [1.559, 6.246, 10.216], [3.123, 3.536, 10.303], [-3.081, 3.622, 10.299], [-0.034, 3.613, 10.338], [-1.587, 0.875, 10.344], [-6.214, 3.565, 10.316], [-1.471, 6.415, 11.802], [1.487, 6.333, 11.975], [3.374, 3.348, 12.07], [-0.425, 3.703, 12.111], [-1.697, 0.849, 12.141], [-6.228, 2.804, 12.423], [-2.629, 4.583, 12.679], [-3.795, 2.528, 13.548], [2.78, 5.105, 13.431], [-0.049, 1.878, 13.429], [-0.139, 5.568, 13.537], [-2.244, 7.327, 13.832], [-5.173, 4.886, 14.065], [1.044, 3.841, 14.724], [-2.068, 1.195, 14.741], [-2.943, 5.276, 14.977], [-6.087, 2.596, 14.834], [-1.37, 3.503, 15.197], [1.64, 6.254, 15.598], [0.356, 1.484, 16.047], [3.448, 4.237, 16.02], [-0.931, 6.089, 16.157], [-3.993, 3.367, 16.144], [0.823, 4.053, 17.048], [-2.261, 1.389, 17.051], [2.398, 2.268, 17.26], [5.49, 4.974, 17.333], [-1.481, 3.602, 17.63], [1.65, 6.264, 17.948], [-3.05, 5.405, 17.906], [-6.124, 2.69, 17.927], [-0.057, 1.948, 18.733], [3.078, 4.626, 18.726], [-0.516, 5.568, 18.87], [-3.566, 2.927, 18.863], [2.498, 2.119, 19.664], [5.633, 4.825, 19.72], [0.948, 3.956, 19.844], [-2.184, 1.247, 19.843], [-2.928, 5.262, 20.308], [-6.035, 2.585, 20.359], [-1.361, 3.453, 20.54], [1.738, 6.164, 20.599], [0.333, 1.546, 21.403], [3.437, 4.175, 21.355], [-0.827, 5.967, 21.536], [-3.947, 3.303, 21.523], [0.912, 4.046, 22.256], [-2.248, 1.303, 22.266], [2.379, 2.206, 22.655], [5.552, 4.954, 22.586]]}, "structure_relaxed_in_r2scan": {"lattice_angstrom": [[6.212, 5.38, 0.0], [-7.765, 2.69, 0.0], [1.687, -2.768, 38.099]], "species": ["Si", "Ru", "Si", "Ru", "Ru", "Ru", "Ru", "Ru", "Ru", "Ru", "Si", "Si", "Si", "Si", "Si", "Ru", "Al", "Al", "Al", "Al", "Al", "Al", "Al", "N", "N", "N", "N", "N", "N", "N", "Al", "Al", "Al", "Al", "Al", "Al", "Al", "N", "N", "N", "N", "N", "N", "N", "Al", "Al", "Al", "Al", "Al", "Al", "Al", "N", "N", "N", "N", "N", "N", "N", "Al", "Al", "Al", "Al", "Al", "Al", "Al", "N", "N", "N", "N", "N", "N", "N", "Al", "Al", "Al", "Al", "Al", "Al", "Al", "N", "N", "N", "N", "N", "N", "N", "Al", "Al", "Al", "Al", "Al", "Al", "Al", "N", "N", "N", "N", "N", "N", "N", "Al", "Al", "Al", "Al", "Al", "Al", "Al", "N", "N", "N", "N", "N", "N", "N", "Al", "Al", "Al", "Al", "Al", "Al", "Al", "N", "N", "N", "N", "N", "N", "N", "Al", "Al", "Al", "Al", "Al", "Al", "Al", "N", "N", "N", "N", "N", "N", "N", "Si", "Si", "Si", "Si", "Si", "Ru", "Ru", "Ru", "Ru", "Ru", "Ru", "Ru", "Ru", "Si", "Si", "Si", "Si", "Ru", "Ru", "Ru", "Ru", "Ru", "Ru", "Ru", "Ru", "Si", "Si", "Si", "Si", "Ru", "Ru", "Ru", "Ru", "Ru", "Ru", "Ru", "Ru", "Si", "Si", "Si", "Si", "Ru", "Ru", "Ru", "Ru", "Ru", "Ru", "Ru", "Ru", "Si", "Si"], "cartesian_positions_angstrom": [[-3.29, 6.476, -15.174], [2.932, 5.515, -14.678], [-6.43, 3.77, -15.253], [-0.156, 2.826, -14.903], [-5.008, 2.227, -14.038], [-2.416, 5.399, -13.211], [2.377, 2.923, -13.759], [5.595, 5.728, -13.728], [-2.34, 2.44, -13.081], [0.444, 4.992, -13.174], [-4.108, 3.929, -12.637], [-0.661, 6.951, -12.676], [2.34, 6.148, -12.487], [-3.845, 7.106, -12.635], [0.026, 2.656, -12.582], [-6.257, 3.643, -11.861], [0.018, 5.376, -10.423], [-1.589, 2.665, -10.398], [1.529, 2.748, -10.201], [-1.58, 8.048, -10.2], [-4.623, 2.705, -10.191], [-3.088, 5.368, -10.366], [3.135, 5.37, -10.206], [-6.22, 3.6, -9.621], [-0.042, 3.618, -9.682], [-1.55, 6.25, -9.691], [-1.547, 0.903, -9.646], [1.55, 6.276, -9.66], [-3.077, 3.601, -9.653], [3.117, 3.572, -9.662], [-6.216, 3.594, -7.736], [-0.022, 3.604, -7.784], [-1.552, 6.263, -7.783], [1.546, 6.275, -7.756], [-1.553, 0.91, -7.754], [-3.09, 3.596, -7.763], [3.115, 3.581, -7.757], [-7.766, 2.683, -7.177], [-4.656, 2.697, -7.176], [-3.102, 5.382, -7.163], [1.542, 2.703, -7.179], [3.105, 5.379, -7.173], [-1.55, 2.694, -7.157], [-0.003, 5.386, -7.166], [-4.656, 2.693, -5.272], [-3.105, 5.382, -5.269], [-1.552, 2.691, -5.267], [-0.002, 5.382, -5.271], [-0.002, -0.004, -5.273], [1.548, 2.698, -5.274], [3.104, 5.382, -5.273], [-6.213, 3.59, -4.687], [3.105, 3.588, -4.681], [-3.105, 3.589, -4.677], [-1.553, 6.276, -4.676], [-1.552, 0.895, -4.68], [-0.001, 3.59, -4.676], [1.553, 6.28, -4.681], [-6.212, 3.586, -2.781], [3.106, 3.586, -2.781], [-3.106, 3.586, -2.781], [-1.553, 6.276, -2.781], [-1.553, 0.897, -2.781], [0.0, 3.586, -2.781], [1.553, 6.276, -2.781], [-4.659, 2.69, -2.193], [-3.106, 5.38, -2.193], [-1.553, 2.69, -2.193], [0.0, 5.38, -2.193], [0.0, 0.0, -2.193], [1.553, 2.69, -2.193], [3.106, 5.38, -2.193], [-4.659, 2.69, -0.294], [-3.106, 5.38, -0.294], [-1.553, 2.69, -0.294], [0.0, 5.38, -0.294], [0.0, 0.0, -0.294], [1.553, 2.69, -0.294], [3.106, 5.38, -0.294], [-6.212, 3.586, 0.294], [3.106, 3.586, 0.294], [-3.106, 3.586, 0.294], [-1.553, 6.276, 0.294], [-1.553, 0.897, 0.294], [0.0, 3.586, 0.294], [1.553, 6.276, 0.294], [-6.212, 3.586, 2.193], [3.106, 3.586, 2.193], [-3.106, 3.586, 2.193], [-1.553, 6.276, 2.193], [-1.553, 0.897, 2.193], [0.0, 3.586, 2.193], [1.553, 6.276, 2.193], [-4.659, 2.69, 2.781], [-3.106, 5.38, 2.781], [-1.553, 2.69, 2.781], [0.0, 5.38, 2.781], [0.0, 0.0, 2.781], [1.553, 2.69, 2.781], [3.106, 5.38, 2.781], [-4.657, 2.692, 4.683], [-3.106, 5.38, 4.682], [-1.555, 2.691, 4.675], [0.001, 5.38, 4.683], [0.003, 0.006, 4.679], [1.553, 2.687, 4.678], [3.104, 5.378, 4.672], [-6.208, 3.59, 5.282], [3.102, 3.588, 5.273], [-3.102, 3.586, 5.277], [-1.553, 6.283, 5.264], [-1.56, 0.897, 5.261], [0.0, 3.581, 5.268], [1.558, 6.276, 5.272], [-1.563, 6.293, 7.158], [-1.563, 0.895, 7.149], [0.001, 3.572, 7.161], [1.57, 6.29, 7.168], [3.103, 3.579, 7.173], [-3.107, 3.584, 7.185], [-6.202, 3.592, 7.191], [0.005, 5.38, 7.709], [-3.103, 5.386, 7.749], [-0.018, 0.025, 7.742], [-1.547, 2.671, 7.77], [3.112, 5.367, 7.788], [-4.652, 2.689, 7.78], [1.549, 2.701, 7.798], [0.015, 5.41, 9.56], [-3.079, 5.331, 9.654], [0.017, 0.084, 9.634], [3.103, 5.324, 9.686], [-1.618, 2.678, 9.67], [1.542, 2.636, 9.716], [-4.646, 2.743, 9.734], [-1.524, 6.347, 10.092], [1.56, 6.25, 10.203], [3.117, 3.515, 10.266], [-3.078, 3.606, 10.23], [-0.031, 3.625, 10.219], [-1.597, 0.876, 10.342], [-6.219, 3.567, 10.234], [-1.452, 6.465, 11.857], [1.481, 6.384, 11.989], [3.352, 3.289, 12.055], [-0.402, 3.774, 11.938], [-1.775, 0.877, 12.178], [-6.131, 2.861, 12.462], [-2.615, 4.623, 12.63], [-3.472, 2.398, 13.486], [2.728, 5.002, 13.386], [-0.396, 2.188, 13.535], [-0.11, 5.416, 13.497], [-2.232, 7.427, 13.878], [-5.293, 4.802, 14.049], [1.094, 3.814, 14.863], [-2.138, 1.022, 14.866], [-2.995, 5.29, 14.92], [-6.148, 2.511, 14.836], [-1.498, 3.514, 15.446], [1.622, 6.238, 15.546], [0.35, 1.457, 16.069], [3.434, 4.216, 16.037], [-0.974, 6.06, 16.174], [-4.127, 3.396, 16.087], [0.82, 4.017, 17.132], [-2.281, 1.375, 17.141], [2.358, 2.229, 17.392], [5.47, 4.943, 17.387], [-1.461, 3.566, 17.869], [1.631, 6.225, 17.898], [-3.062, 5.348, 17.938], [-6.151, 2.652, 18.018], [-0.058, 1.893, 18.809], [3.069, 4.589, 18.77], [-0.51, 5.55, 18.928], [-3.6, 2.875, 18.912], [2.476, 2.109, 19.772], [5.593, 4.782, 19.752], [0.912, 3.9, 20.022], [-2.181, 1.215, 20.012], [-2.988, 5.275, 20.367], [-6.089, 2.589, 20.448], [-1.41, 3.457, 20.568], [1.694, 6.14, 20.546], [0.223, 1.538, 21.434], [3.373, 4.257, 21.427], [-0.905, 5.958, 21.614], [-3.955, 3.301, 21.598], [0.768, 4.016, 22.503], [-2.292, 1.411, 22.47], [2.382, 2.261, 22.481], [5.443, 4.926, 22.567]]}}, {"contact_face": "(001)", "contact_strains_percent": [3.4, 2.2], "area_angstrom2": 66.8, "formula": "Al72N72Ru53Si33", "electron_barrier_eV": 2.74, "hole_barrier_eV": 2.86, "interface_energy_J_per_m2": 2.44, "rough_electron_barrier_at_the_opposite_face_eV": 2.29, "k_mesh": [6, 2, 1], "largest_force_eV_per_angstrom": 0.117, "relaxation_settled": true, "thickest_mixed_layer_angstrom": 0.0, "contact_atoms": 86, "contact_atoms_over_3.6_angstrom_from_the_semiconductors": 64, "structure_from_the_learned_potential": {"lattice_angstrom": [[4.659, 2.69, 0.0], [-6.212, 10.759, 0.0], [-0.42, 2.635, 40.266]], "species": ["Ru", "Ru", "Ru", "Ru", "Ru", "Ru", "Si", "Si", "Si", "Ru", "Ru", "Ru", "Si", "Si", "Si", "Si", "Ru", "Ru", "Al", "Al", "Al", "Al", "Al", "Al", "Al", "Al", "N", "N", "N", "N", "N", "N", "N", "N", "Al", "Al", "Al", "Al", "Al", "Al", "Al", "Al", "N", "N", "N", "N", "N", "N", "N", "N", "Al", "Al", "Al", "Al", "Al", "Al", "Al", "Al", "N", "N", "N", "N", "N", "N", "N", "N", "Al", "Al", "Al", "Al", "Al", "Al", "Al", "Al", "N", "N", "N", "N", "N", "N", "N", "N", "Al", "Al", "Al", "Al", "Al", "Al", "Al", "Al", "N", "N", "N", "N", "N", "N", "N", "N", "Al", "Al", "Al", "Al", "Al", "Al", "Al", "Al", "N", "N", "N", "N", "N", "N", "N", "N", "Al", "Al", "Al", "Al", "Al", "Al", "Al", "Al", "N", "N", "N", "N", "N", "N", "N", "N", "Al", "Al", "Al", "Al", "Al", "Al", "Al", "Al", "N", "N", "N", "N", "N", "N", "N", "N", "Al", "Al", "Al", "Al", "Al", "Al", "Al", "Al", "N", "N", "N", "N", "N", "N", "N", "N", "Si", "Si", "Si", "Si", "Si", "Ru", "Ru", "Ru", "Ru", "Ru", "Ru", "Si", "Si", "Si", "Ru", "Ru", "Ru", "Ru", "Ru", "Ru", "Si", "Si", "Si", "Ru", "Ru", "Ru", "Ru", "Ru", "Ru", "Si", "Si", "Si", "Ru", "Ru", "Ru", "Ru", "Ru", "Ru", "Si", "Si", "Si", "Ru", "Ru", "Ru", "Ru", "Ru", "Ru", "Si", "Si", "Si", "Ru", "Ru", "Ru", "Ru", "Ru", "Ru", "Si", "Si", "Si", "Ru", "Ru", "Ru", "Ru", "Ru", "Ru", "Si", "Si", "Si"], "cartesian_positions_angstrom": [[-2.967, 5.464, -15.047], [-1.084, 1.898, -14.891], [-5.113, 8.883, -14.902], [-2.872, 10.345, -14.469], [1.307, 3.106, -14.461], [-0.582, 6.847, -14.383], [-0.737, 9.396, -13.685], [1.554, 5.429, -13.678], [-2.954, 12.643, -13.543], [-5.53, 11.157, -13.355], [-1.256, 4.193, -13.02], [-3.219, 7.583, -13.032], [1.09, 7.811, -12.756], [-3.812, 9.818, -12.47], [0.382, 2.554, -12.464], [-1.245, 6.464, -12.281], [-1.432, 11.249, -12.241], [2.811, 3.898, -12.239], [-6.119, 10.814, -10.507], [-1.554, 2.805, -10.301], [-4.556, 8.009, -10.307], [-1.593, 8.019, -10.209], [-0.065, 5.366, -10.216], [1.505, 8.038, -10.2], [-3.075, 10.742, -10.182], [1.553, 2.726, -10.18], [-1.491, 11.695, -9.816], [3.171, 3.619, -9.811], [-4.629, 11.673, -9.698], [1.509, 6.253, -9.657], [-0.038, 8.939, -9.659], [-0.01, 3.611, -9.597], [-3.089, 8.946, -9.6], [-1.619, 6.237, -9.555], [-1.526, 11.671, -7.802], [3.132, 3.602, -7.8], [-4.652, 11.66, -7.777], [1.537, 6.265, -7.723], [-0.016, 8.959, -7.724], [-3.102, 8.956, -7.707], [-0.007, 3.595, -7.704], [-1.574, 6.263, -7.662], [0.008, 0.004, -7.225], [1.58, 2.699, -7.22], [-3.084, 10.778, -7.222], [-0.012, 10.761, -7.182], [3.101, 5.368, -7.181], [1.526, 8.054, -7.146], [-0.006, 5.377, -7.138], [-1.557, 8.065, -7.14], [-4.666, 8.074, -5.262], [-3.099, 10.77, -5.282], [1.544, 8.063, -5.241], [-1.555, 8.072, -5.24], [3.106, 5.37, -5.261], [0.002, 5.376, -5.239], [0.002, 0.0, -5.284], [1.566, 2.689, -5.281], [-1.555, 11.663, -4.694], [1.554, 0.896, -4.708], [-0.004, 8.972, -4.679], [-3.112, 8.976, -4.696], [1.557, 6.269, -4.678], [-1.557, 6.274, -4.681], [3.111, 3.58, -4.694], [0.006, 3.575, -4.696], [-1.553, 11.656, -2.781], [1.553, 0.897, -2.781], [0.0, 8.966, -2.781], [-3.106, 8.966, -2.781], [1.553, 6.276, -2.781], [-1.553, 6.276, -2.781], [3.106, 3.586, -2.781], [0.0, 3.586, -2.781], [-4.659, 8.069, -2.193], [-3.106, 10.759, -2.193], [1.553, 8.069, -2.193], [-1.553, 8.069, -2.193], [3.106, 5.38, -2.193], [0.0, 5.38, -2.193], [0.0, 0.0, -2.193], [1.553, 2.69, -2.193], [-4.659, 8.069, -0.294], [-3.106, 10.759, -0.294], [1.553, 8.069, -0.294], [-1.553, 8.069, -0.294], [3.106, 5.38, -0.294], [0.0, 5.38, -0.294], [0.0, 0.0, -0.294], [1.553, 2.69, -0.294], [-1.553, 11.656, 0.294], [1.553, 0.897, 0.294], [0.0, 8.966, 0.294], [-3.106, 8.966, 0.294], [1.553, 6.276, 0.294], [-1.553, 6.276, 0.294], [3.106, 3.586, 0.294], [0.0, 3.586, 0.294], [-1.553, 11.656, 2.193], [1.553, 0.897, 2.193], [0.0, 8.966, 2.193], [-3.106, 8.966, 2.193], [1.553, 6.276, 2.193], [-1.553, 6.276, 2.193], [3.106, 3.586, 2.193], [0.0, 3.586, 2.193], [-4.659, 8.069, 2.781], [-3.106, 10.759, 2.781], [1.553, 8.069, 2.781], [-1.553, 8.069, 2.781], [3.106, 5.38, 2.781], [0.0, 5.38, 2.781], [0.0, 0.0, 2.781], [1.553, 2.69, 2.781], [-4.663, 8.084, 4.669], [-3.113, 10.772, 4.684], [1.554, 8.062, 4.655], [-1.558, 8.073, 4.665], [3.114, 5.368, 4.682], [0.006, 5.363, 4.671], [0.001, 0.01, 4.686], [1.56, 2.682, 4.689], [-1.56, 11.673, 5.29], [1.545, 0.898, 5.331], [0.005, 8.973, 5.236], [-3.111, 8.979, 5.27], [1.559, 6.268, 5.263], [-1.552, 6.269, 5.233], [3.107, 3.579, 5.322], [0.009, 3.568, 5.296], [0.005, 8.971, 7.101], [-1.552, 6.261, 7.1], [1.553, 6.262, 7.142], [-3.107, 8.99, 7.156], [-1.57, 11.691, 7.18], [0.02, 3.556, 7.196], [3.105, 3.574, 7.233], [1.548, 0.906, 7.252], [-1.54, 8.062, 7.664], [-0.008, 5.368, 7.715], [-0.02, 10.76, 7.733], [1.55, 8.065, 7.721], [-3.088, 10.775, 7.813], [3.096, 5.38, 7.805], [1.572, 2.687, 7.897], [-0.008, 0.008, 7.913], [-1.517, 7.991, 9.509], [-0.036, 10.744, 9.583], [-0.071, 5.339, 9.577], [-3.08, 5.385, 9.594], [-1.558, 2.738, 9.684], [-3.105, 10.797, 9.714], [0.04, 0.063, 9.858], [1.574, 2.671, 9.861], [-3.079, 8.908, 10.022], [-1.575, 6.276, 10.155], [-0.0, 8.941, 10.165], [1.458, 6.282, 10.202], [-0.008, 3.605, 10.245], [-1.509, 11.644, 10.403], [-4.589, 11.619, 10.411], [3.104, 3.712, 10.498], [-2.996, 8.733, 11.73], [0.915, 6.163, 11.898], [-0.079, 8.671, 11.931], [-1.282, 11.725, 12.234], [3.198, 4.376, 12.258], [-1.492, 6.825, 12.308], [0.201, 3.66, 12.353], [-4.026, 10.661, 12.645], [-4.244, 7.686, 13.354], [-2.213, 4.005, 13.527], [4.14, 2.754, 13.676], [1.491, 1.973, 13.566], [-2.091, 8.619, 13.969], [-0.268, 5.346, 13.926], [-2.059, 10.961, 14.466], [0.098, 7.733, 14.48], [1.965, 4.208, 14.408], [-2.276, 6.36, 15.027], [-0.285, 2.728, 15.014], [-4.426, 9.862, 15.121], [-2.346, 3.941, 15.96], [-4.398, 7.52, 15.894], [-0.2, 0.396, 15.986], [0.216, 5.418, 16.188], [-1.831, 8.976, 16.254], [2.378, 1.862, 15.898], [2.75, 4.488, 17.093], [0.741, 8.112, 17.083], [-1.405, 11.628, 17.123], [0.691, 3.209, 17.192], [-1.402, 6.835, 17.292], [-3.512, 10.51, 17.243], [-1.389, 4.458, 18.127], [-3.491, 8.07, 18.12], [0.707, 0.903, 18.086], [0.939, 5.854, 18.743], [-1.122, 9.382, 18.767], [3.033, 2.256, 18.654], [3.004, 4.639, 19.513], [0.931, 8.201, 19.525], [-1.128, 11.795, 19.512], [0.451, 3.143, 19.648], [-1.661, 6.711, 19.695], [-3.702, 10.318, 19.675], [-2.065, 4.09, 20.752], [-4.158, 7.663, 20.73], [-0.007, 0.49, 20.692], [0.03, 5.272, 20.862], [-2.08, 8.861, 20.884], [2.102, 1.727, 20.817], [2.074, 4.082, 21.677], [-0.001, 7.645, 21.665], [-2.084, 11.274, 21.657], [-0.246, 2.724, 22.289], [-2.328, 6.335, 22.329], [-4.389, 9.927, 22.303], [-2.333, 3.931, 23.156], [-4.39, 7.532, 23.107], [-0.246, 0.343, 23.128], [0.182, 5.376, 23.279], [-1.782, 9.029, 23.232], [2.263, 1.803, 23.264], [2.806, 4.5, 24.279], [0.666, 8.059, 24.261], [-1.391, 11.639, 24.253], [0.65, 3.255, 24.503], [-1.395, 6.85, 24.597], [-3.475, 10.452, 24.582]]}, "structure_relaxed_in_r2scan": {"lattice_angstrom": [[4.659, 2.69, 0.0], [-6.212, 10.759, 0.0], [-0.462, 2.609, 40.296]], "species": ["Ru", "Ru", "Ru", "Ru", "Ru", "Ru", "Si", "Si", "Si", "Ru", "Ru", "Ru", "Si", "Si", "Si", "Si", "Ru", "Ru", "Al", "Al", "Al", "Al", "Al", "Al", "Al", "Al", "N", "N", "N", "N", "N", "N", "N", "N", "Al", "Al", "Al", "Al", "Al", "Al", "Al", "Al", "N", "N", "N", "N", "N", "N", "N", "N", "Al", "Al", "Al", "Al", "Al", "Al", "Al", "Al", "N", "N", "N", "N", "N", "N", "N", "N", "Al", "Al", "Al", "Al", "Al", "Al", "Al", "Al", "N", "N", "N", "N", "N", "N", "N", "N", "Al", "Al", "Al", "Al", "Al", "Al", "Al", "Al", "N", "N", "N", "N", "N", "N", "N", "N", "Al", "Al", "Al", "Al", "Al", "Al", "Al", "Al", "N", "N", "N", "N", "N", "N", "N", "N", "Al", "Al", "Al", "Al", "Al", "Al", "Al", "Al", "N", "N", "N", "N", "N", "N", "N", "N", "Al", "Al", "Al", "Al", "Al", "Al", "Al", "Al", "N", "N", "N", "N", "N", "N", "N", "N", "Al", "Al", "Al", "Al", "Al", "Al", "Al", "Al", "N", "N", "N", "N", "N", "N", "N", "N", "Si", "Si", "Si", "Si", "Si", "Ru", "Ru", "Ru", "Ru", "Ru", "Ru", "Si", "Si", "Si", "Ru", "Ru", "Ru", "Ru", "Ru", "Ru", "Si", "Si", "Si", "Ru", "Ru", "Ru", "Ru", "Ru", "Ru", "Si", "Si", "Si", "Ru", "Ru", "Ru", "Ru", "Ru", "Ru", "Si", "Si", "Si", "Ru", "Ru", "Ru", "Ru", "Ru", "Ru", "Si", "Si", "Si", "Ru", "Ru", "Ru", "Ru", "Ru", "Ru", "Si", "Si", "Si", "Ru", "Ru", "Ru", "Ru", "Ru", "Ru", "Si", "Si", "Si"], "cartesian_positions_angstrom": [[-2.932, 5.484, -15.083], [-1.023, 1.867, -14.903], [-5.111, 8.949, -14.92], [-2.843, 10.4, -14.496], [1.375, 3.098, -14.482], [-0.525, 6.882, -14.364], [-0.678, 9.406, -13.692], [1.595, 5.474, -13.68], [-2.809, 12.725, -13.575], [-5.448, 11.201, -13.216], [-1.215, 4.219, -13.091], [-3.176, 7.603, -13.098], [1.175, 7.856, -12.755], [-3.726, 9.801, -12.49], [0.406, 2.631, -12.483], [-1.154, 6.515, -12.268], [-1.402, 11.212, -12.277], [2.801, 3.942, -12.268], [-6.092, 10.828, -10.503], [-1.57, 2.814, -10.317], [-4.56, 7.993, -10.322], [-1.592, 8.002, -10.239], [-0.08, 5.377, -10.243], [1.473, 8.024, -10.22], [-3.064, 10.747, -10.216], [1.563, 2.73, -10.214], [-1.483, 11.702, -9.808], [3.18, 3.623, -9.807], [-4.601, 11.688, -9.677], [1.499, 6.245, -9.634], [-0.053, 8.938, -9.633], [-0.008, 3.606, -9.609], [-3.093, 8.95, -9.611], [-1.647, 6.222, -9.546], [-1.526, 11.67, -7.831], [3.132, 3.603, -7.831], [-4.643, 11.665, -7.788], [1.53, 6.263, -7.736], [-0.023, 8.955, -7.736], [-3.103, 8.955, -7.733], [-0.008, 3.595, -7.732], [-1.587, 6.256, -7.685], [0.009, 0.005, -7.221], [1.579, 2.705, -7.208], [-3.08, 10.774, -7.208], [-0.012, 10.763, -7.175], [3.101, 5.367, -7.175], [1.518, 8.049, -7.129], [-0.014, 5.374, -7.133], [-1.565, 8.06, -7.134], [-4.668, 8.074, -5.271], [-3.098, 10.768, -5.289], [1.539, 8.061, -5.245], [-1.559, 8.07, -5.248], [3.104, 5.369, -5.271], [-0.003, 5.375, -5.248], [-0.0, 0.0, -5.296], [1.564, 2.691, -5.289], [-1.555, 11.664, -4.687], [1.553, 0.896, -4.702], [-0.007, 8.972, -4.672], [-3.114, 8.975, -4.687], [1.554, 6.267, -4.672], [-1.56, 6.273, -4.672], [3.111, 3.58, -4.687], [0.004, 3.575, -4.687], [-1.553, 11.656, -2.781], [1.553, 0.897, -2.781], [0.0, 8.966, -2.781], [-3.106, 8.966, -2.781], [1.553, 6.276, -2.781], [-1.553, 6.276, -2.781], [3.106, 3.586, -2.781], [0.0, 3.586, -2.781], [-4.659, 8.069, -2.193], [-3.106, 10.759, -2.193], [1.553, 8.069, -2.193], [-1.553, 8.069, -2.193], [3.106, 5.38, -2.193], [0.0, 5.38, -2.193], [0.0, 0.0, -2.193], [1.553, 2.69, -2.193], [-4.659, 8.069, -0.294], [-3.106, 10.759, -0.294], [1.553, 8.069, -0.294], [-1.553, 8.069, -0.294], [3.106, 5.38, -0.294], [0.0, 5.38, -0.294], [0.0, 0.0, -0.294], [1.553, 2.69, -0.294], [-1.553, 11.656, 0.294], [1.553, 0.897, 0.294], [0.0, 8.966, 0.294], [-3.106, 8.966, 0.294], [1.553, 6.276, 0.294], [-1.553, 6.276, 0.294], [3.106, 3.586, 0.294], [0.0, 3.586, 0.294], [-1.553, 11.656, 2.193], [1.553, 0.897, 2.193], [0.0, 8.966, 2.193], [-3.106, 8.966, 2.193], [1.553, 6.276, 2.193], [-1.553, 6.276, 2.193], [3.106, 3.586, 2.193], [0.0, 3.586, 2.193], [-4.659, 8.069, 2.781], [-3.106, 10.759, 2.781], [1.553, 8.069, 2.781], [-1.553, 8.069, 2.781], [3.106, 5.38, 2.781], [0.0, 5.38, 2.781], [0.0, 0.0, 2.781], [1.553, 2.69, 2.781], [-4.66, 8.085, 4.677], [-3.11, 10.773, 4.694], [1.555, 8.065, 4.663], [-1.556, 8.076, 4.674], [3.117, 5.369, 4.687], [0.006, 5.366, 4.681], [0.005, 0.011, 4.693], [1.561, 2.682, 4.697], [-1.553, 11.672, 5.281], [1.551, 0.898, 5.321], [0.006, 8.976, 5.232], [-3.108, 8.979, 5.264], [1.562, 6.271, 5.245], [-1.552, 6.274, 5.227], [3.111, 3.58, 5.301], [0.01, 3.57, 5.282], [0.008, 8.973, 7.11], [-1.552, 6.268, 7.108], [1.557, 6.263, 7.134], [-3.099, 8.993, 7.165], [-1.557, 11.692, 7.185], [0.026, 3.558, 7.198], [3.113, 3.576, 7.222], [1.558, 0.911, 7.261], [-1.536, 8.069, 7.662], [-0.007, 5.374, 7.677], [-0.006, 10.762, 7.73], [1.552, 8.064, 7.696], [-3.076, 10.775, 7.791], [3.098, 5.38, 7.772], [1.582, 2.698, 7.861], [-0.001, 0.01, 7.882], [-1.513, 7.999, 9.53], [-0.013, 10.74, 9.602], [-0.069, 5.346, 9.553], [-3.081, 5.379, 9.584], [-1.554, 2.731, 9.671], [-3.089, 10.809, 9.713], [0.06, 0.066, 9.852], [1.586, 2.688, 9.853], [-3.068, 8.925, 10.033], [-1.576, 6.275, 10.114], [0.013, 8.934, 10.159], [1.461, 6.27, 10.163], [-0.006, 3.614, 10.165], [-1.487, 11.65, 10.367], [-4.572, 11.644, 10.339], [3.13, 3.711, 10.468], [-3.002, 8.814, 11.758], [0.928, 6.142, 11.875], [-0.002, 8.638, 11.951], [-1.387, 11.646, 12.216], [3.332, 4.341, 12.237], [-1.502, 6.846, 12.288], [0.107, 3.699, 12.303], [-3.924, 10.77, 12.721], [-4.251, 7.712, 13.334], [-2.294, 4.075, 13.554], [4.087, 2.643, 13.677], [1.383, 2.048, 13.443], [-2.102, 8.591, 13.989], [-0.302, 5.338, 13.908], [-2.001, 10.89, 14.534], [0.047, 7.705, 14.506], [1.95, 4.215, 14.347], [-2.347, 6.333, 15.057], [-0.346, 2.724, 14.974], [-4.449, 9.829, 15.115], [-2.36, 3.923, 15.981], [-4.423, 7.503, 15.896], [-0.251, 0.376, 15.981], [0.211, 5.396, 16.155], [-1.86, 8.948, 16.295], [2.313, 1.852, 15.839], [2.715, 4.468, 17.088], [0.676, 8.072, 17.106], [-1.418, 11.62, 17.132], [0.668, 3.173, 17.167], [-1.432, 6.78, 17.315], [-3.537, 10.536, 17.242], [-1.388, 4.446, 18.125], [-3.497, 8.056, 18.122], [0.675, 0.885, 18.082], [0.924, 5.849, 18.733], [-1.135, 9.376, 18.791], [3.002, 2.216, 18.63], [2.983, 4.614, 19.507], [0.918, 8.181, 19.556], [-1.17, 11.783, 19.533], [0.431, 3.134, 19.653], [-1.668, 6.703, 19.719], [-3.73, 10.293, 19.679], [-2.093, 4.06, 20.758], [-4.182, 7.645, 20.738], [-0.047, 0.473, 20.697], [-0.0, 5.249, 20.859], [-2.119, 8.844, 20.918], [2.069, 1.7, 20.809], [2.036, 4.053, 21.683], [-0.038, 7.628, 21.703], [-2.118, 11.246, 21.686], [-0.277, 2.711, 22.309], [-2.355, 6.326, 22.356], [-4.405, 9.895, 22.333], [-2.34, 3.927, 23.158], [-4.425, 7.505, 23.102], [-0.257, 0.331, 23.124], [0.19, 5.371, 23.276], [-1.794, 9.024, 23.276], [2.252, 1.803, 23.26], [2.769, 4.475, 24.277], [0.673, 8.042, 24.302], [-1.4, 11.648, 24.287], [0.616, 3.236, 24.569], [-1.387, 6.825, 24.62], [-3.488, 10.468, 24.611]]}}], "notes_on_the_results": {"notes": ["the search could add or remove atoms at the chemical potentials given, as if from a reservoir, and the interface energy includes what that gained; had the two crystals been their only source, with pure elements left over, the same cells would give 2.75 J/m², or less if those elements reacted in turn"]}, "run_times": ["structure search with the learned potential PET-MAD, 2 runs (193 to 230 atoms): 1,194 to 1,694 s each on 16 vCPUs (AMD EPYC).", "r²SCAN relaxation in our DFT code, 2 runs (193 to 230 atoms): 530 to 671 s each on 16 vCPUs (AMD EPYC, Intel Xeon).", "r²SCAN single point in our DFT code (193 atoms): 792 s on 16 vCPUs (AMD EPYC).", "r²SCAN single point in our DFT code (230 atoms): 209 s on 16 vCPUs (AMD EPYC)."]}